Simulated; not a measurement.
{"step": "a step that breaks Ga17–O131, In29–O104, In30–O242, In38–O241, Zn41–O81, Zn53–O129, Zn60–O263, O82–Al149 and H271–H272 and forms In29–O203, In33–O242, Zn44–O104, Zn53–H271, Zn60–O81, O74–H272 and O82–Al176, which the search gave in place of Ga–O + H₂ → Ga–H + H–O", "site": "one of the stack's own Ga–O bonds", "place": "2.3 Å into the amorphous InGaZnO₄ from interface 1, amorphous InGaZnO₄ under amorphous Al₂O₃", "stack": "amorphous Al₂O₃ on amorphous InGaZnO₄", "model": "The clean cell has 270 atoms and is 11.0 × 11.0 Å in the plane. It repeats 14 Å of amorphous InGaZnO₄ and 11 Å of amorphous Al₂O₃, with no vacuum. The periodic stack has 14 Å of amorphous InGaZnO₄ and 11 Å of amorphous Al₂O₃, with two abrupt interfaces and no hydrogen. Both glasses were melted and quenched together, with walls to keep their cations from mixing, on the learned potential NEP89, and then annealed on the learned potential PET-MAD, while a restraint kept the layers from polarising along the normal. This one was chosen from 8 that r²SCAN relaxed, by their energies, gaps, built-in fields and odd coordinations. r²SCAN aged it by keeping whichever of 630 local disturbances lowered it, and relaxed its atoms and its period at a fixed area. The disorder of so small a cell leaves a built-in field of about 0.4 V/nm in the amorphous InGaZnO₄, in r²SCAN. It is one model of many possible local structures.", "method": "Plane-wave PAW DFT in our DFT code, with waves that fade out about a cutoff of 510 eV and end at 561, the one k-point (¼, ¼, ¼) and 0.01 eV of Gaussian smearing. A model of springs sketched routes for this step, with its possible partners and the sides from which they meet. A learned potential followed those, and proposed 2 routes. The meta-GGA r²SCAN took a single point at each one's top, and relaxed the ends of each, with all atoms free in a fixed lattice. It ran a climbing-image nudged elastic band of five inner images on 2 of them, and the one with about the lowest top is given, with a preference for the named bonds and for low ends. The screened hybrid HSE06 then relaxed that route's ends and band again. The values in the double range-separated hybrid HISS are single points on HSE06's structures. The values in r²SCAN+rVV10 and the GGA RPBE are single points on r²SCAN's structures. The periodic images of each stage's fitted dipole are removed by this study's own model of layered dielectrics. Every functional's start, top and end were solved with a search for lower electronic states. This is one step at one site of one model, and another mechanism can be lower. The energies have no vibrations, tunnelling or temperature.", "known_errors": "Against 10 measured activation energies of H₂'s reaction with dangling bonds and of the H's loss, with zero-point terms, HSE06 was 0.35 eV off on average (16% of their size). That missed our marks, but beat predicting no change between like cases. The others' mean misses were: HISS 0.36 eV (17%), r²SCAN 0.39 eV (18%). At the Si and Ge of a channel, its barriers counted from H₂ in the gas were on average 0.33 eV too low (21%), and its energies to free an H atom 0.48 eV too high (18%). Some of the measured barriers count from H₂ dissolved in the oxide, which could move that first error by 0.1 eV (6%) either way. Those are all in Si, SiGe, SiC or SiO₂, and no other material's, passivant's or step's energy was checked. In 162 cases drawn at random, a wider search from another seed found a top over 0.1 eV lower in r²SCAN for 11, by up to 1.05 eV (65% of its barrier). In 124 cases, VASP's r²SCAN barrier on the same structures differed by 0.01 eV on average (0.9%).", "notes": ["The path was begun for the named step, so a more direct one between these ends can be much lower.", "In HSE06 and r²SCAN no part of the molecule ends on the bond's own Ga3.", "In HSE06 and r²SCAN an atom over 5 Å away moves by over 0.4 Å between the ends, so the energies may include a change in the stack itself.", "The two paths differ in whether In38–O241, In29–O203 and Ga18–O129 change, so some of the functionals' spread may come from that."], "conventions": "The reaction energy is the end's less the start's. Each is this route's own local minimum, with the reactants or the products side by side, and their lowest form can lie well under it. Atoms keep their numbers in the clean stack, but for added ones and the site's own H, which follow those, and z runs across the layers. Each near atom is given in one periodic image, so a bond may cross the cell's edge. An IAO charge is an atom's charge in our DFT code's intrinsic atomic orbitals.", "bonds_in_HSE06": {"broken": ["Ga17–O131", "In29–O104", "In30–O242", "In38–O241", "Zn41–O81", "Zn53–O129", "Zn60–O263", "O82–Al149", "H271–H272"], "formed": ["In29–O203", "In33–O242", "Zn44–O104", "Zn53–H271", "Zn60–O81", "O74–H272", "O82–Al176"]}, "barrier_eV": {"HSE06": 0.98, "HISS": 1.04, "r²SCAN": 1.01, "r²SCAN+rVV10": 1.01, "RPBE": 1.07}, "reverse_barrier_eV": {"HSE06": 0.45, "HISS": 0.65, "r²SCAN": 0.33, "r²SCAN+rVV10": 0.31, "RPBE": 0.15}, "reaction_energy_eV": {"HSE06": 0.53, "HISS": 0.39, "r²SCAN": 0.68, "r²SCAN+rVV10": 0.7, "RPBE": 0.92}, "eV over the neutral site alone and H₂ in the gas": {"start": {"HSE06": 0.58, "HISS": 0.49, "r²SCAN": 0.48, "r²SCAN+rVV10": 0.36, "RPBE": 0.98}, "top": {"HSE06": 1.56, "HISS": 1.53, "r²SCAN": 1.49, "r²SCAN+rVV10": 1.37, "RPBE": 2.05}, "end": {"HSE06": 1.1, "HISS": 0.89, "r²SCAN": 1.16, "r²SCAN+rVV10": 1.06, "RPBE": 1.9}}, "agreement_of_the_functionals": {"spread_of_the_barrier": "0.09 eV, or 9% of HSE06's barrier", "all_give_the_reaction_energy_one_sign": true}, "paths": {"HSE06": {"distance_along_it_angstrom": [0.0, 0.91, 1.72, 2.71, 3.54, 4.79, 6.06], "uncorrected_energy_eV": [0.0, 0.11, 0.27, 0.58, 0.98, 0.7, 0.53], "lengths_angstrom": {"Ga3–O74": [2.01, 2.0, 2.0, 2.02, 2.16, 2.23, 2.23], "Ga3–H271": [4.45, 3.97, 3.57, 3.5, 3.35, 3.79, 3.86], "Ga17–O131": [2.26, 2.25, 2.25, 2.29, 2.31, 2.4, 2.74], "In29–O104": [2.26, 2.26, 2.27, 2.3, 2.36, 2.6, 3.01], "In29–O203": [3.28, 3.28, 3.28, 3.23, 3.18, 2.95, 2.43], "In30–O242": [2.37, 2.37, 2.38, 2.42, 2.43, 2.69, 3.29], "In33–O242": [3.02, 3.04, 3.03, 2.96, 2.94, 2.73, 2.4], "In38–O241": [2.37, 2.37, 2.37, 2.38, 2.38, 2.49, 2.77], "Zn41–O81": [2.25, 2.35, 2.59, 2.96, 2.99, 3.09, 3.15], "Zn44–O104": [2.75, 2.75, 2.76, 2.76, 2.65, 2.36, 2.16], "Zn53–O129": [2.04, 2.04, 2.06, 2.1, 2.12, 2.48, 2.57], "Zn53–H271": [2.39, 2.79, 3.13, 2.91, 2.71, 1.72, 1.63], "Zn60–O81": [3.16, 3.11, 2.96, 2.41, 2.17, 1.96, 1.95], "Zn60–O263": [2.11, 2.1, 2.1, 2.15, 2.23, 2.57, 2.92], "O74–H272": [2.26, 2.15, 2.06, 1.83, 1.21, 0.99, 0.98], "O82–Al149": [2.19, 2.17, 2.17, 2.17, 2.16, 2.21, 2.65], "O82–Al176": [2.54, 2.55, 2.55, 2.55, 2.55, 2.53, 2.14], "H271–H272": [0.75, 0.74, 0.74, 0.75, 1.0, 1.43, 1.45]}}, "r²SCAN": {"distance_along_it_angstrom": [0.0, 0.98, 1.73, 2.67, 3.55, 4.8, 6.04], "uncorrected_energy_eV": [0.0, 0.14, 0.3, 0.58, 1.01, 0.79, 0.68], "lengths_angstrom": {"Ga3–O74": [2.02, 2.01, 2.01, 2.03, 2.18, 2.22, 2.23], "Ga3–H271": [4.48, 3.96, 3.61, 3.52, 3.34, 3.78, 3.86], "Ga17–O131": [2.25, 2.23, 2.23, 2.27, 2.28, 2.35, 2.71], "Ga18–O129": [2.84, 2.8, 2.73, 2.6, 2.53, 2.32, 2.24], "In29–O104": [2.28, 2.28, 2.29, 2.32, 2.39, 2.6, 2.91], "In30–O242": [2.38, 2.38, 2.39, 2.44, 2.45, 2.71, 3.26], "In33–O242": [2.93, 2.96, 2.94, 2.86, 2.83, 2.62, 2.36], "Zn41–O81": [2.24, 2.35, 2.58, 2.95, 2.97, 3.07, 3.14], "Zn44–O104": [2.67, 2.67, 2.69, 2.67, 2.51, 2.27, 2.16], "Zn53–O129": [2.03, 2.04, 2.05, 2.1, 2.13, 2.55, 2.66], "Zn53–H271": [2.4, 2.83, 3.08, 2.9, 2.75, 1.7, 1.61], "Zn60–O81": [3.16, 3.1, 2.94, 2.42, 2.19, 1.97, 1.96], "Zn60–O263": [2.1, 2.09, 2.09, 2.13, 2.2, 2.49, 2.83], "O74–H272": [2.3, 2.16, 2.04, 1.84, 1.18, 0.99, 0.99], "O82–Al149": [2.14, 2.13, 2.14, 2.14, 2.14, 2.17, 2.63], "O82–Al176": [2.59, 2.6, 2.6, 2.59, 2.59, 2.58, 2.18], "H271–H272": [0.75, 0.74, 0.74, 0.75, 1.03, 1.43, 1.46]}}}, "hydrogen's_vibrations_in_r²SCAN": {"moving_atoms_with_all_others_held": ["H271", "H272"], "harmonic_modes_per_cm": {"start": [369, 378, 555, 635, 720, 4309], "top": ["266i", 715, 876, 1343, 1411, 1567], "end": [546, 797, 879, 983, 1563, 3053], "H₂ in the gas": [4437]}, "zero_point_energy_to_add_eV": {"barrier": {"H": -0.065, "D": -0.046}, "top_over_H₂_in_the_gas": {"H": 0.09, "D": 0.06}, "reverse_barrier": {"H": -0.118, "D": -0.084}, "reaction_energy": {"H": 0.053, "D": 0.038}}}, "rates": {"about": "Estimates as (kT/h) exp(−barrier/kT), with any zero-point term above, and with no entropy or tunnelling. They are for atoms that already lie as at that end, so the supply of a reactant isn't in them. A barrier under 0.15 eV has none, nor has a path with no top between its ends, or an end that is held or that lies over a dip. The isotope ratio is from the harmonic partition functions of the modes above. An error of 0.1 eV is a factor of 18 at 125 °C, and of 6 at 400 °C.", "forward at 125 °C": {"log10_per_second": {"HSE06": 1.3, "HISS": 0.6, "r²SCAN": 1.0, "r²SCAN+rVV10": 1.0, "RPBE": 0.2}, "spread_in_decades": 1.1, "rate_over_that_with_D_for_every_moving_H": 2.8}, "forward at 400 °C": {"log10_per_second": {"HSE06": 6.3, "HISS": 5.8, "r²SCAN": 6.1, "r²SCAN+rVV10": 6.1, "RPBE": 5.6}, "spread_in_decades": 0.7, "rate_over_that_with_D_for_every_moving_H": 2.3}, "reverse at 125 °C": {"log10_per_second": {"HSE06": 8.7, "HISS": 6.2, "r²SCAN": 10.2, "r²SCAN+rVV10": 10.5}, "spread_in_decades": 4.3, "rate_over_that_with_D_for_every_moving_H": 3.1}, "reverse at 400 °C": {"log10_per_second": {"HSE06": 10.7, "HISS": 9.2, "r²SCAN": 11.6, "r²SCAN+rVV10": 11.7}, "spread_in_decades": 2.5, "rate_over_that_with_D_for_every_moving_H": 2.1}}, "electrons_in_HSE06": {"gap of amorphous InGaZnO₄, eV": 2.62, "start": {"iao_charges": {"H271": 0.01, "H272": 0.03, "Ga3": 0.99, "O74": -0.94}}, "top": {"iao_charges": {"H271": -0.34, "H272": 0.22, "Ga3": 1.01, "O74": -0.88}, "localised orbitals over the valence edge of amorphous InGaZnO₄": [{"eV": 0.19, "spin": "both", "filling": 1.0, "largest_shares": {"H271": 0.22, "O74": 0.14, "O90": 0.13, "O81": 0.06}}]}, "end": {"iao_charges": {"H271": -0.47, "H272": 0.32, "Ga3": 1.02, "O74": -0.82}, "localised orbitals over the valence edge of amorphous InGaZnO₄": [{"eV": 0.05, "spin": "both", "filling": 1.0, "largest_shares": {"H271": 0.17, "O246": 0.09, "O81": 0.07, "O131": 0.07}}]}}, "ends_in_HSE06": {"start": [{"atom": "H271", "bonds_angstrom": {"H272": 0.747}}, {"atom": "H272", "bonds_angstrom": {"H271": 0.747}}, {"atom": "Ga3", "bonds_angstrom": {"O268": 1.819, "O103": 1.919, "O138": 1.932, "O266": 2.002, "O74": 2.013}}, {"atom": "O74", "bonds_angstrom": {"Ga12": 1.869, "Zn44": 1.955, "Ga3": 2.013}, "bond_angles_degrees": [94.6, 95.7, 109.4]}], "end": [{"atom": "H271", "bonds_angstrom": {"Zn53": 1.632}}, {"atom": "H272", "bonds_angstrom": {"O74": 0.984}}, {"atom": "Ga3", "bonds_angstrom": {"O268": 1.793, "O138": 1.885, "O103": 1.898, "O266": 1.924, "O74": 2.234}}, {"atom": "O74", "bonds_angstrom": {"H272": 0.984, "Ga12": 1.894, "Zn44": 2.054, "Ga3": 2.234}, "bond_angles_degrees": [93.2, 94.3, 102.2, 118.6, 121.6, 124.1]}]}, "near_atoms_in_HSE06_angstrom": {"start": {"H272": [-1.17, 0.67, 0.25], "H271": [-1.81, 0.92, 0.54], "O74": [0.97, 0.17, 0.8], "Zn41": [-0.16, -1.59, -1.53], "Ga12": [-0.14, -0.07, 2.29], "Ga3": [1.8, -1.66, 0.91], "O132": [1.78, -0.85, -2.08], "Zn53": [-0.74, 2.4, -1.0], "O81": [-0.4, 0.63, -1.8], "Ga10": [1.48, 1.05, -1.93], "O103": [0.8, -2.74, -0.32], "Zn44": [2.57, 1.14, 1.34], "O268": [0.84, -1.83, 2.45], "O119": [-1.9, -0.9, 2.38], "O253": [-0.23, 3.27, 0.62], "O90": [-1.94, -2.21, -0.66], "O83": [-0.85, 1.58, 2.87], "O138": [3.47, -0.7, 0.87], "O102": [-3.85, 0.17, 0.25], "Ga2": [-3.46, -1.27, -0.92], "O129": [0.93, 3.0, -2.0], "O104": [3.29, 1.2, -1.31], "Ga8": [-1.44, 3.09, 1.99], "O72": [-3.27, -0.09, -2.39], "O218": [-2.47, 2.93, -1.55], "Ga7": [-3.67, -0.28, 2.05], "In38": [3.88, -1.04, -1.44], "In39": [-4.05, 1.74, -1.1], "O263": [1.76, 1.22, -3.82], "Ga6": [2.28, -3.87, -0.71], "O266": [3.01, -3.25, 0.95], "O117": [-3.27, 2.9, 1.71], "Zn60": [0.34, 2.77, -4.0], "Zn47": [1.93, -4.29, 2.36], "In29": [3.96, 1.64, -3.43], "O241": [-5.11, -2.14, -0.86], "In30": [-2.18, 4.86, -2.28], "Al149": [-2.37, -5.18, 2.96], "O242": [-3.69, 4.43, -4.06], "O82": [-1.75, -4.92, 5.05], "O203": [-4.68, 0.89, -5.59], "Ga17": [3.29, 4.22, -5.59], "In33": [-5.18, -4.18, -5.14], "Al176": [-1.28, -4.87, 7.54], "O131": [4.74, 3.87, -7.28]}, "top, those over 0.1 Å from the start": {"H272": [0.0, 0.0, 0.0], "H271": [-0.8, -0.24, -0.54], "O74": [0.87, 0.22, 0.8], "Zn41": [-0.29, -1.65, -1.48], "O132": [1.7, -0.72, -2.0], "O81": [-0.32, 1.18, -2.44], "Ga10": [1.6, 1.19, -1.99], "O90": [-2.07, -2.5, -0.76], "O102": [-3.68, 0.16, 0.25], "O129": [1.11, 3.11, -1.83], "O104": [3.37, 1.21, -1.27], "O218": [-2.48, 3.01, -1.39], "O263": [1.97, 1.28, -3.85], "Zn60": [0.3, 2.75, -3.82], "In29": [4.07, 1.65, -3.47], "O203": [-4.76, 0.86, -5.65]}, "end, those over 0.1 Å from the start": {"H272": [0.35, 0.43, 0.24], "H271": [-0.96, 0.36, -0.38], "O74": [0.98, 0.22, 0.97], "Ga12": [-0.18, -0.13, 2.42], "Ga3": [1.89, -1.82, 1.04], "O132": [1.55, -0.61, -1.94], "Zn53": [-0.92, 1.94, -0.79], "O81": [-0.26, 1.28, -2.67], "Ga10": [1.63, 1.37, -2.06], "Zn44": [2.78, 1.19, 1.14], "O253": [-0.25, 3.15, 0.59], "O90": [-1.84, -2.31, -0.66], "O102": [-3.71, 0.17, 0.25], "Ga2": [-3.33, -1.29, -0.89], "O129": [1.07, 3.22, -1.79], "O104": [3.2, 1.24, -0.98], "O218": [-2.45, 2.92, -1.39], "In38": [3.71, -0.88, -1.37], "O263": [2.24, 1.2, -3.8], "Ga6": [2.38, -3.89, -0.64], "O266": [3.09, -3.33, 1.05], "Zn60": [-0.09, 2.95, -3.66], "Zn47": [1.97, -4.44, 2.42], "In29": [4.27, 1.56, -3.77], "O241": [-4.94, -2.21, -0.79], "In30": [-2.1, 4.87, -1.91], "Al149": [-2.4, -5.25, 2.78], "O242": [-4.14, 4.62, -4.48], "O82": [-1.69, -4.94, 5.32], "O203": [-5.06, 0.91, -5.41], "Ga17": [3.04, 4.24, -5.51], "In33": [-5.22, -4.34, -5.13], "Al176": [-1.29, -4.89, 7.42], "O131": [4.82, 3.84, -7.56]}}, "other_routes_in_r²SCAN": ["Its top lies 0.14 eV over the given one's."], "in_a_second_code_eV": {"about": "r²SCAN single points on the same structures, over the start and uncorrected.", "VASP 6.6.1": {"top": 1.02, "end": 0.7}, "our DFT code": {"top": 1.01, "end": 0.68}}, "run_times": ["r²SCAN relaxation in our DFT code (270 atoms): 71 s on 16 vCPUs (AMD EPYC).", "r²SCAN single point with a search for lower states in our DFT code, 4 runs (270 to 272 atoms): 135 to 220 s each on 16 vCPUs (AMD EPYC, Intel Xeon).", "searches for saddles and their ends with a learned potential, and not DFT (272 atoms): 48 s on one shared H100.", "r²SCAN single point in our DFT code, 2 runs (272 atoms): 56 to 60 s each on 16 vCPUs (AMD EPYC).", "r²SCAN relaxation of a reaction's end in our DFT code, 4 runs (272 atoms): 140 to 283 s each on 16 vCPUs (AMD EPYC, Intel Xeon).", "r²SCAN elastic band in our DFT code, 2 runs (272 atoms): 1,256 to 1,680 s each on 16 vCPUs (AMD EPYC).", "HSE06 relaxation in our DFT code (270 atoms): 19 s on one H200.", "HSE06 single point with a search for lower states in our DFT code, 4 runs (270 to 272 atoms): 35 to 39 s each on one H200.", "HSE06 relaxation of a reaction's end in our DFT code, 2 runs (272 atoms): 23 to 24 s each on one H200.", "HSE06 elastic band in our DFT code (272 atoms): 115 s on one H200.", "HISS single point with a search for lower states in our DFT code, 3 runs (272 atoms): 53 to 68 s each on one H200.", "HISS single point with a search for lower states in our DFT code (270 atoms): 63 s on one H100.", "RPBE single point with a search for lower states in our DFT code, 4 runs (270 to 272 atoms): 80 to 133 s each on 16 vCPUs (AMD EPYC, Intel Xeon).", "r²SCAN+rVV10 single point with a search for lower states in our DFT code, 4 runs (270 to 272 atoms): 106 to 398 s each on 16 vCPUs (AMD EPYC, Intel Xeon).", "r²SCAN displacements of hydrogen in our DFT code, 3 runs (272 atoms): 333 to 795 s each on 16 vCPUs (AMD EPYC, Intel Xeon)."]}